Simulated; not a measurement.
{"property": "capture of carriers at a defect's level", "host": "α-Al₂O₃", "formula": "Al2O3", "space_group": "R-3c", "defect": "C on a site of O next to Si on a site of Al", "symbol": "C_O–Si_Al", "level": "(-1/-2)", "series": ["Capture at the levels of C_O–Si_Al in α-Al₂O₃", "Capture at the (-1/-2) level of C_O in α-Al₂O₃, alone and with a neighbouring defect", "Capture at the (-1/-2) level of Si_Al in α-Al₂O₃, alone and with a neighbouring defect"], "method": "Every value is calculated by DFT, and not measured, in our plane-wave PAW DFT code. Each is under its method's name: the screened hybrid HSE06; DD-r²SCAN, which is r²SCAN with a share of 1/ε∞ = 0.322 of unscreened exact exchange; the middle-range hybrid HISS; or plain r²SCAN, whose gap is too narrow. The cell has 190 sites, on r²SCAN's lattice, with one mean-value k-point and smooth cutoffs centred on 510 eV (HSE06 and HISS) and 540 eV (DD-r²SCAN and r²SCAN). Each charge's start came from a search of many sites, shapes and spins in r²SCAN and HSE06, on an earlier build. HSE06 relaxed those starts. To find two states that a downhill path joins, one charge's structure is then given the other charge and relaxed. Each method relaxed both states at those spins, and followed each along the line through the minima, with closed shells kept unpolarised. Lower electronic states were searched for at both minima's structures, and not at the other points. The points take a looser SCF tolerance than the default, which moved a test's energy by under 0.2 meV. Where the carrier leaves its orbital on the defect, the difference of the two curves is extended as a straight line. Levels have Kumagai and Oba's correction (Phys. Rev. B 89, 195205), and count from that method's own band edges. The ions beyond the cell are added, as a second vibration that a point charge displaces, to the relaxation energies, Huang–Rhys factors, light, barriers and cross-sections. Cross-sections follow Alkauskas, Yan and Van de Walle (Phys. Rev. B 90, 075202), on each method's anharmonic curves. All take HSE06's electron–phonon coupling with the bands within 26 meV of the edge, uncorrected for the cell's charge, and a point charge's Sommerfeld factor at HSE06's harmonic mean mass. That analysis is by our own code. There is no spin–orbit coupling, dispersion term, vibrational entropy or narrowing of the gap by vibrations.", "lab_check": {"result": "This kind missed most of the marks that were set before it was compared with measurements. Only its levels passed. The figures are HSE06's, mostly for Si, Ge and GaN, and no gate oxide or silicon nitride was checked.", "levels": "Passed in HSE06 and DD-r²SCAN, and missed in the other two. 55 of 57 were found, and missed by 0.13 eV on average (10% of the gap), and by up to 0.67. DD-r²SCAN's missed by 0.13, HISS's by 0.18 and r²SCAN's by 0.28. Differences within a host missed by 0.14 eV, which is 90% of their mean size, though those over 0.2 eV had the right sign in 93% of pairs. The only three in oxides (Ga₂O₃ and ZnO) were all about 0.4 eV too shallow (34 to 71% of their depth). HSE06's gaps of GaN and AlN are 8% too narrow, and the other hybrids' 5 to 16% too wide. Oxides' gaps may be further off.", "relaxation_energies": "Missed. 20 were too large by 0.17 eV on average (53% of the measured mean), as an offset and not a factor, and the other hybrids' were larger still. In GaN about 0.07 eV of that comes from how the measured ones are defined. Changes within a host were good to 28%, and those over 0.1 eV had the right sign in 96% of pairs. Ten phonon energies were 37% too low, largely as they leave out the ions beyond the cell.", "light": "Missed. All 16 energies were too low, by 0.45 eV on average (17%; DD-r²SCAN's missed by 12% and HISS's by 11%) and by up to 1.3 in ZnO, though changes over 0.2 eV within a host all had the right sign. Ten widths in GaN were within 11% on average, but their order was unreliable.", "cross_sections": "Missed badly. 30 of 44 got a value. The 16 that release under three times their relaxation energy were off by a median factor of 10, and by up to 10⁵. The other 14 were off by a median factor of about 6,000, and by up to 10¹⁰ or more, nearly all too low, as were all 7 at attractive centres.", "barriers": "Missed. The cross-sections' own had a value for only 11, which missed by 0.02 eV on average, or as much as their size. Of the 16 classical barriers on the curves, 8 were under 0.1 eV, and the rest were 0.12 to 2.3 eV. So a high barrier or a small cross-section here doesn't show that the real capture is slow."}, "known_error": "A random sample, of 69 levels of 25 defects, was repeated in HSE06 in a cell about twice as large, at one k-point. In gaps over 2 eV the levels moved by 0.3% of the gap on average, the relaxation energies by 1.5% of their mean and the barriers by 5% of theirs. In narrower gaps those were 1.3%, 7% and 27%, the last mostly in a few cases. Cross-sections typically moved under twofold, but at worst by over 10⁵ (in Ge). By the later, fuller set of those repeats, about one in nine distances between the minima, and one in seven Huang–Rhys factors, moved by 10% or more. Searching 26 crossings in all coordinates changed their barriers by about 20% of their mean, and lowered 5 by over 0.1 eV. In a small cell, VASP's HSE06 repeated 172 sums of the two relaxation energies to 0.3% of their mean in the wider gaps, and to 0.5% in the narrower. In one more it ended in another electronic state, and was 55% higher. A barrier that rests on an extended curve is rough. Searching 61 defects again, with three times the random moves, found a lower state at 7 of their 183 stable charges (4%).", "definitions": "Q is the mass-weighted distance along the straight line from the higher charge's minimum (x = 0) to the lower's (x = 1). A charge's relaxation energy is its energy at the other's structure above its own minimum. Its phonon energy is from the cell's curvature along Q about that minimum, and its Huang–Rhys factor counts the phonons in its relaxation. A barrier on the curves is the least classical energy at which the two states meet, with the carrier at its band's edge. Tunnelling or a crossing off the line can make a real activation energy far lower, and a repulsive centre's field adds to it. Marcus's is (released − λ)²/4λ, for the mean relaxation energy λ, where the two are within twofold. A capture is inverted if it releases more than the final charge's relaxation energy. Light's energies are vertical ones, between the level and that band's edge. They're given where they lie in the gap and both charges keep the carrier on the defect, and don't show that it glows. A width is at half height, for a Gaussian. It takes one vibration along the line for all those in the cell, and so is narrower than they would give wherever soft and stiff ones both take part. A cross-section is for direct capture by many phonons alone, into one final structure, and is the coefficient over √(3kT/m), with the density-of-states mass. It leaves out capture through excited or hydrogen-like states, other vibrations, Auger capture and light, so a real one can be far larger. The carrier is taken to be in its band, though many oxides trap holes by themselves. A host's atom between the sites, with an empty site beside it, has sometimes just swung aside by about 1 Å, with its bonds whole. A small v is a vacancy.", "notes_with_values_in_HSE06_unless_they_name_another_method": ["Some of these results are doubtful; see the notes after them."], "band_gap_eV": {"HSE06": 8.11, "DD-r²SCAN": 10.15, "HISS": 9.45, "r²SCAN": 7.15}, "level_above_valence_band_eV": {"HSE06": 7.91, "DD-r²SCAN": 8.88, "HISS": 8.57, "r²SCAN": 7.04}, "distance_between_the_minima_u½Å": {"HSE06": 2.95, "DD-r²SCAN": 3.08, "HISS": 3.07, "r²SCAN": 2.87}, "longest_move_of_an_atom_Å": {"HSE06": 0.37, "DD-r²SCAN": 0.37, "HISS": 0.37, "r²SCAN": 0.36}, "part_of_each_relaxation_energy_from_ions_beyond_the_cell_eV": 0.39, "states": [{"charge": -1, "net_spin_μB": 0, "structure_in_HSE06": "One C lies on a 4-fold site of O, with 1 Si at 1.73 Å and 3 Al at 1.86 to 1.93 Å. One Si lies on a 6-fold site of Al, with 1 C at 1.73 Å and 5 O at 1.80 to 2.05 Å. Those two atoms are 1.73 Å apart.", "relaxation_energy_eV": {"HSE06": 2.14, "DD-r²SCAN": 2.19, "HISS": 2.22, "r²SCAN": 2.05}, "phonon_energy_meV": {"HSE06": 50, "DD-r²SCAN": 50, "HISS": 50, "r²SCAN": 50}, "Huang_Rhys_factor": {"HSE06": 38.0, "DD-r²SCAN": 40.0, "HISS": 40.0, "r²SCAN": 37.0}}, {"charge": -2, "net_spin_μB": 1, "structure_in_HSE06": "One C lies on a 4-fold site of O, with 1 Si at 1.69 Å and 3 Al at 1.85 to 1.94 Å. One Si lies 0.37 Å from a 6-fold site of Al, with 1 C at 1.69 Å and 2 O at 1.80 to 1.81 Å. Those two atoms are 1.69 Å apart.", "relaxation_is_a_rough_one_from_an_extended_curve_in": "HSE06, DD-r²SCAN, HISS and r²SCAN", "relaxation_energy_eV": {"HSE06": 2.39, "DD-r²SCAN": 2.76, "HISS": 2.74, "r²SCAN": 2.2}, "phonon_energy_meV": {"HSE06": 46, "DD-r²SCAN": 47, "HISS": 48, "r²SCAN": 47}, "Huang_Rhys_factor": {"HSE06": 47.0, "DD-r²SCAN": 54.0, "HISS": 53.0, "r²SCAN": 42.0}}], "electron_capture": {"reaction": "C_O–Si_Al(-1) + e⁻ → C_O–Si_Al(-2)", "centre": "repulsive", "energy_released_eV": {"HSE06": 0.2, "DD-r²SCAN": 1.27, "HISS": 0.87, "r²SCAN": 0.11}, "barrier_rests_on_an_extended_curve_in": "HSE06", "Marcus's_barrier_eV": {"HSE06": 0.47, "DD-r²SCAN": 0.15, "HISS": 0.26, "r²SCAN": 0.48}, "absorbed_light_that_frees_the_carrier_eV": {"HSE06": 2.34, "DD-r²SCAN": 3.46, "HISS": 3.09, "r²SCAN": 2.16}, "direct_multiphonon_cross_section_at_300_K_cm²": {"HSE06": 4.4e-24, "DD-r²SCAN": 5.4e-19, "HISS": 5.4e-21, "r²SCAN": 3.1e-24}, "its_range_among_the_hybrids_in_decades": 5.1, "in_HSE06": {"coupling_eV_per_u½Å": 0.13, "coupling_taken_at": "C_O–Si_Al(-2)", "Sommerfeld_factor_at_300_K": 0.011, "coefficient_at_300_K_cm³_per_s": 8.2e-17, "cross_section_cm²": {"150 K": "under 1e-24", "450 K": 1.5e-21}}}, "hole_capture": {"reaction": "C_O–Si_Al(-2) + h⁺ → C_O–Si_Al(-1)", "centre": "attractive", "energy_released_eV": {"HSE06": 7.91, "DD-r²SCAN": 8.88, "HISS": 8.57, "r²SCAN": 7.04}, "barrier_on_the_curves_eV": {"HSE06": "over 2.5", "DD-r²SCAN": "over 2.5", "HISS": "over 2.5", "r²SCAN": "over 2.5"}, "Marcus's_barrier_eV": {"HSE06": "over 2.5", "DD-r²SCAN": "over 2.5", "HISS": "over 2.5", "r²SCAN": "over 2.5"}, "emitted_light_eV": {"HSE06": 5.77, "DD-r²SCAN": 6.69, "HISS": 6.35, "r²SCAN": 4.99}, "its_width_at_0_K_eV": {"HSE06": 0.71, "DD-r²SCAN": 0.7, "HISS": 0.7, "r²SCAN": 0.7}, "doubts_on_the_cross_section": "In HSE06 the capture releases over three times its relaxation energy, where one vibration gives far too little, and other routes usually take over. An attractive centre often captures much faster through its hydrogen-like states.", "direct_multiphonon_cross_section_at_300_K_cm²": {"HSE06": "under 1e-24", "DD-r²SCAN": "under 1e-24", "HISS": "under 1e-24", "r²SCAN": "under 1e-24"}, "in_HSE06": {"coupling_eV_per_u½Å": 0.026, "coupling_taken_at": "C_O–Si_Al(-2)", "Sommerfeld_factor_at_300_K": 31.0}}, "agreement_between_methods": {"the_level_lies": {"in the gap's upper half": "HSE06, DD-r²SCAN, HISS and r²SCAN"}, "the_lower_barrier_on_the_curves_is": {"the electron's": "HSE06, DD-r²SCAN, HISS and r²SCAN"}, "the_electron's_capture_is": {"not inverted": "HSE06, DD-r²SCAN, HISS and r²SCAN"}, "the_hole's_capture_is": {"inverted": "HSE06, DD-r²SCAN, HISS and r²SCAN"}, "range_of_λ_among_the_hybrids_as_percent_of_its_mean": 9}, "atoms_in_HSE06": {"orbital_that_takes_the_carrier": "By Löwdin's projections at x = 0.5 and one k-point, which can make like atoms differ, it has 52% on Si1 (mostly s) and 8% on O3 (mostly p), and 4% on the half of the atoms that is furthest from the defect.", "bonds_and_near_distances_that_change_most_Å_from_-1_to_-2": ["O3–Si1 1.982 → 2.553", "O4–Si1 2.029 → 2.431", "O5–Si1 2.046 → 2.446", "O1–Al5 2.069 → 1.939", "Al6–O3 1.890 → 1.765", "Al4–O3 1.983 → 1.879"], "columns": "atom | place at x = 0, in Å from the defect's middle | move to x = 1, in Å | moments at x = 0 and 1, in μB | Bader charges likewise", "nearest_atoms": ["C1 | -0.34 0.70 0.37 | -0.03 0.06 0.05 | 0.00 0.05 | -2.94 -2.95", "Si1 | 0.34 -0.70 -0.37 | 0.00 0.00 0.29 | 0.00 0.45 | 3.14 2.35", "O1 | -0.51 -2.12 0.34 | -0.07 -0.02 0.13 | 0.00 0.06 | -1.72 -1.75", "O2 | 1.99 -0.87 0.35 | 0.06 0.01 0.12 | 0.00 0.07 | -1.73 -1.75", "Al1 | -2.01 0.64 1.18 | -0.03 0.00 0.02 | 0.00 0.01 | 2.53 2.54", "Al2 | 0.35 1.96 -0.90 | 0.02 -0.04 -0.03 | 0.00 0.01 | 2.55 2.55", "Al3 | 0.31 1.96 1.69 | -0.01 0.04 0.02 | 0.00 0.01 | 2.55 2.55", "O3 | 1.06 -1.97 -1.71 | 0.17 -0.16 -0.28 | 0.00 0.10 | -1.71 -1.71", "O4 | -1.09 -0.78 -1.81 | -0.14 -0.03 -0.13 | 0.00 0.06 | -1.72 -1.71", "O5 | 1.13 0.49 -1.83 | 0.02 0.14 -0.13 | 0.00 0.05 | -1.72 -1.71", "Al4 | 0.37 -0.72 -3.09 | 0.01 -0.03 0.14 | 0.00 0.03 | 2.59 2.59", "Al5 | -2.04 -2.09 1.74 | 0.00 -0.01 0.01 | 0.00 0.01 | 2.59 2.58", "Al6 | 0.35 -3.47 -2.60 | 0.01 -0.04 -0.06 | 0.00 0.01 | 2.59 2.58"]}, "curves_in_HSE06": {"columns": "x | Q in u½Å | the cell's energy in eV above its own minimum, of C_O–Si_Al(-1) | of C_O–Si_Al(-2). Brackets mark a point that the curve leaves out, as one charge's electrons are changing their state there or before it, and a dash one that wasn't obtained.", "points": ["-0.78 | -2.31 | 2.655 | (3.616)", "-0.61 | -1.81 | 1.447 | (2.423)", "-0.43 | -1.28 | 0.641 | (1.630)", "-0.25 | -0.75 | 0.196 | (1.194)", "0.00 | 0.00 | 0.000 | (0.992)", "0.25 | 0.74 | 0.144 | (0.979)", "0.50 | 1.48 | 0.515 | 0.551", "0.75 | 2.22 | 1.057 | 0.141", "1.00 | 2.95 | 1.745 | 0.000", "1.25 | 3.69 | 2.564 | 0.137", "1.52 | 4.50 | 3.626 | 0.594", "1.81 | 5.34 | 4.919 | 1.394", "2.11 | 6.23 | 6.524 | 2.595"]}, "host_crystal": {"primitive_cell_Å": ["-4.7596 0.0000 0.0000", "2.3798 -4.1219 0.0000", "-2.3798 1.3740 4.3321"], "supercell_matrix": [[-2, -3, -1], [0, 2, -1], [3, 0, -1]], "nearest_image_Å": 12.7, "means_over_directions_in_r²SCAN": {"optical_permittivity": 3.1, "static_permittivity": 10.1, "mean_longitudinal_optical_phonon_meV": 108}, "masses_of_one_band_and_valley_in_HSE06": {"electron": {"density_of_states": 0.38, "harmonic_mean": 0.38}, "hole": {"density_of_states": 2.1, "harmonic_mean": 0.9}}}, "notes_on_the_results": {"notes_with_values_in_HSE06_unless_they_name_another_method": ["C_O–Si_Al(-2) is never the lowest charge (a negative U), by at least 0.38 eV: -1 and -3 are equal at 7.53 eV from the valence band's edge."]}, "run_times": ["HSE06 relaxation and search for lower electronic states in our DFT code, 3 runs (190 atoms): 20 to 42 s each on one H100.", "HSE06 in our DFT code: both charges' relaxations, the points of both curves, and the searches for lower electronic states (190 atoms): 144 s on one H100.", "HSE06 relaxation of the perfect supercell, and band edges in the primitive cell, in our DFT code (190 atoms): 22 s on one H200.", "HSE06 electron–phonon couplings with the band edges in our DFT code (190 atoms): 72 s on one H100.", "DD-r²SCAN in our DFT code: both charges' relaxations, the points of both curves, and the searches for lower electronic states (190 atoms): 190 s on one H100.", "DD-r²SCAN relaxation of the perfect supercell, and band edges in the primitive cell, in our DFT code (190 atoms): 14 s on one H200.", "HISS in our DFT code: both charges' relaxations, the points of both curves, and the searches for lower electronic states (190 atoms): 194 s on one H100.", "HISS relaxation of the perfect supercell, and band edges in the primitive cell, in our DFT code (190 atoms): 28 s on one H200.", "r²SCAN in our DFT code: both charges' relaxations, the points of both curves, and the searches for lower electronic states (190 atoms): 511 s on 32 vCPUs (Intel Xeon 6975P-C).", "r²SCAN relaxation of the perfect supercell, and band edges in the primitive cell, in our DFT code (190 atoms): 12 s on 32 vCPUs (AMD EPYC)."]}